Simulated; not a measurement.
{"formula": "In2O3", "space_group": "R-3c", "property": "infrared spectrum", "method": {"name": "r²SCAN, from the harmonic vibrations at Γ and the Born charges", "program": "dft", "known_error": "In our tests of r²SCAN on 200 measured infrared and Raman lines of 41 crystals, half of the frequencies were within 1.6% and nine in ten within 7%, soft ones worst, but no intensity was compared with a measurement."}, "notes": ["By symmetry, the optical modes are 2A1g + 5Eg, seen in Raman spectra alone; 2A2u + 4Eu, seen in infrared spectra alone; and 2A1u + 3A2g, seen in neither.", "The lines are at their harmonic, transverse frequencies. Stability away from Γ wasn't calculated. Only some are described one by one, mostly the strongest. Intensities are areas, averaged over directions and for a mole of the formula as it's written. A relative one has the largest as 100, and is null where symmetry forbids the line. Brackets give the direction of the field that is absorbed. Only the main shares of the kinetic energy are given. A line with no motion named may still stretch bonds.", "The remaining notes are on the crystal's structure and ground state.", "The measured crystal that matches it was made under high pressure, and may be only metastable at normal pressure.", "A real form can lie above another if it is made at high pressure or temperature. DFT can also misrank two forms, as r²SCAN puts rutile above anatase, and hcp Co above bcc.", "The gap of an oxide of Zn, Cd, In or tetravalent Sn in r²SCAN is often half the real one."], "caution": "The crystal's structure or ground state is in some doubt; see the notes after the results.", "structure": {"cell": {"a": 5.508, "c": 14.559}, "sites": [["In", "12c", 0, 0, 0.1429], ["O", "18e", 0.2966, 0, 0.25]], "relaxed_in": "r²SCAN", "starting_structure": "a measured one from the Crystallography Open Database"}, "values": {"infrared_active_lines": 6, "strongest_line_cm-1": 425, "its_intensity_km_per_mol": 1543, "total_intensity_km_per_mol": 3400, "highest_polar_longitudinal_frequency_cm-1": 602, "lines": [{"frequency_cm-1": 128, "symmetry": "A2g", "relative_intensity": null, "raman_active": false, "kinetic_energy": "In 98%"}, {"frequency_cm-1": 261, "symmetry": "A2u (∥ c)", "relative_intensity": 47, "raman_active": false, "kinetic_energy": "O 85%"}, {"frequency_cm-1": 295, "symmetry": "Eu (⊥ c)", "relative_intensity": 44, "raman_active": false, "kinetic_energy": "O 93%"}, {"frequency_cm-1": 425, "symmetry": "Eu (⊥ c)", "relative_intensity": 100, "raman_active": false, "kinetic_energy": "O 90%", "motion": "stretches In–O"}, {"frequency_cm-1": 481, "symmetry": "Eu (⊥ c)", "relative_intensity": 4, "raman_active": false, "kinetic_energy": "O 97%", "motion": "stretches In–O"}, {"frequency_cm-1": 485, "symmetry": "A2u (∥ c)", "relative_intensity": 24, "raman_active": false, "kinetic_energy": "O 97%", "motion": "stretches In–O"}, {"frequency_cm-1": 611, "symmetry": "A2g", "relative_intensity": null, "raman_active": false, "kinetic_energy": "O 100%", "motion": "stretches In–O"}], "all_absorbing_lines_cm-1": [171, 261, 295, 425, 481, 485], "their_relative_intensities": [0, 47, 44, 100, 4, 24]}, "measured": ["The measured highest Raman-active phonon that isn't an LO mode is 590 cm⁻¹, the highest Raman-active mode, of Eg symmetry, at room temperature, by Raman scattering, on a powder (García-Domene et al., Journal of Physical Chemistry C, 2015).", "A measured frequency includes anharmonicity, which a harmonic one leaves out, and a mode that the measurement doesn't see can lie higher."], "ground_state": {"method": "r²SCAN", "program": "dft", "energy_above_hull_meV_per_atom": 21, "magnetic_order": "none"}, "notes_on_the_results": {"notes": ["The Born charges, as means over directions and each element's atoms, are 3.35 for In and −2.24 for O.", "The remaining notes are on the crystal's structure and ground state.", "The crystal lies 21 meV per atom above another structure of this formula, a measured one (COD 2310009) in space group Ia-3."]}, "run_times": {"this_property": ["r²SCAN DFPT Γ-point phonons, permittivity and Born charges with their ground state (10 atoms, 5×5×5 k-mesh, 6×6×6 k-mesh for the field's response in a reduced basis): 3.7 min on 16 vCPUs (Intel Xeon)."]}}